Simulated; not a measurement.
{"formula": "Re4Si7", "space_group": "Cm", "property": "relaxed structure and ground state", "method": {"name": "r²SCAN", "program": "dft", "spin_orbit_shift_from": {"band gap": "r²SCAN+SOC", "formation energy": "r²SCAN+SOC"}, "in_general": "The crystal is relaxed with density functional theory in a plane-wave PAW code, using r²SCAN, a meta-GGA functional, with spin. DFT starts from a learned potential's guess (PET-MAD or PET-OMat) where that lies near the starting structure, and from the starting structure too where the guess goes far. A few collinear magnetic orders are tried wherever a moment survives, and the relaxation keeps the starting symmetry unless such an order lowers it. All this is at 0 K, for perfectly ordered crystals, without zero-point energy, spin–orbit coupling, a Hubbard U or long-range dispersion forces.", "caveats": ["The semiconductor called ReSi₂ lacks an eighth of that Si. This is Re₄Si₇, with those vacancies ordered."]}, "structure": {"cell": {"a": 23.149, "b": 3.141, "c": 8.287, "beta": 92.82}, "sites": [["Re", "2a", 0, 0, 0], ["Re", "2a", 0.1161, 0, 0.8585], ["Re", "2a", 0.2455, 0, 0.7395], ["Re", "2a", 0.3711, 0, 0.6078], ["Re", "2a", 0.4972, 0, 0.4774], ["Re", "2a", 0.6223, 0, 0.3676], ["Re", "2a", 0.7462, 0, 0.2566], ["Re", "2a", 0.8706, 0, 0.1137], ["Si", "2a", 0.0381, 0, 0.2838], ["Si", "2a", 0.0774, 0, 0.5743], ["Si", "2a", 0.1728, 0, 0.1298], ["Si", "2a", 0.2035, 0, 0.4497], ["Si", "2a", 0.3287, 0, 0.3127], ["Si", "2a", 0.3414, 0, 0.8926], ["Si", "2a", 0.4528, 0, 0.1852], ["Si", "2a", 0.5301, 0, 0.7793], ["Si", "2a", 0.5823, 0, 0.0718], ["Si", "2a", 0.6634, 0, 0.6761], ["Si", "2a", 0.7597, 0, 0.9702], ["Si", "2a", 0.7896, 0, 0.5454], ["Si", "2a", 0.9157, 0, 0.4161], ["Si", "2a", 0.9227, 0, 0.797]], "relaxed_in": "r²SCAN", "starting_structure": "a calculated one from the Materials Project", "before_relaxation": {"space_group": "Cm", "cell": {"a": 23.299, "b": 3.159, "c": 8.344, "beta": 92.85}, "sites": [["Re", "2a", 0, 0, 0], ["Re", "2a", 0.1162, 0, 0.8603], ["Re", "2a", 0.2461, 0, 0.7404], ["Re", "2a", 0.3714, 0, 0.6063], ["Re", "2a", 0.4967, 0, 0.479], ["Re", "2a", 0.6219, 0, 0.3702], ["Re", "2a", 0.746, 0, 0.2569], ["Re", "2a", 0.8705, 0, 0.114], ["Si", "2a", 0.0378, 0, 0.2848], ["Si", "2a", 0.0777, 0, 0.5751], ["Si", "2a", 0.1742, 0, 0.1253], ["Si", "2a", 0.2032, 0, 0.4507], ["Si", "2a", 0.3285, 0, 0.3119], ["Si", "2a", 0.3433, 0, 0.8905], ["Si", "2a", 0.4525, 0, 0.1844], ["Si", "2a", 0.5306, 0, 0.7798], ["Si", "2a", 0.5824, 0, 0.0745], ["Si", "2a", 0.6639, 0, 0.6784], ["Si", "2a", 0.7619, 0, 0.9712], ["Si", "2a", 0.7896, 0, 0.5455], ["Si", "2a", 0.9153, 0, 0.4139], ["Si", "2a", 0.9261, 0, 0.7871]]}}, "values": {"volume_Å3_per_atom": 13.68, "density_g_per_cm3": 10.39, "formation_energy_eV_per_atom": -0.421, "cohesive_energy_eV_per_atom": 6.13, "band_gap_eV": 0.0, "formation_energy_with_spin_orbit_eV_per_atom": -0.386, "band_gap_with_spin_orbit_eV": 0.0, "magnetic_order": "none"}, "notes_on_the_results": {"notes": ["Relaxed Re₄Si₇: space group Cm, 22 atoms in the primitive cell, 13.68 Å³ per atom, 10.39 g/cm³", "Neighbours: Re1, Re3, Re4 and Re5 have 8 Si at 2.39 to 2.59 Å and 4 Re at 2.98 to 3.20 Å. Re2 has 8 Si at 2.47 to 2.60 Å and 4 Re (1 at 2.98, 2 at 3.14 and 1 at 3.20 Å). Re6 has 10 Si at 2.52 to 2.82 Å and 4 Re (1 at 3.05, 1 at 3.08 and 2 at 3.14 Å). Re7 has 8 Si at 2.41 to 2.55 Å and 4 Re (1 at 3.05, 2 at 3.14 and 1 at 3.17 Å). Re8 has 9 Si at 2.48 to 2.94 Å and 4 Re (2 at 3.14, 1 at 3.17 and 1 at 3.18 Å). Si1, Si4 and Si9 have 5 Re at 2.47 to 2.58 Å and 5 Si at 2.53 to 2.71 Å. Si2 has 5 Re (1 at 2.48, 2 at 2.53 and 2 at 2.58 Å) and 5 Si (1 at 2.53, 2 at 2.60 and 2 at 2.64 Å). Si3 has 5 Re (2 at 2.51, 1 at 2.55 and 2 at 2.82 Å) and 5 Si (2 at 2.64, 1 at 2.71 and 2 at 2.92 Å). Si5, Si7, Si10, Si12 and Si13 have 5 Re at 2.47 to 2.68 Å and 4 Si at 2.62 to 2.68 Å. Si6 has 4 Re (2 at 2.48, 1 at 2.49 and 1 at 2.50 Å) and 4 Si (2 at 2.56 and 2 at 2.60 Å). Si8 has 5 Re (2 at 2.53, 1 at 2.58 and 2 at 2.60 Å) and 5 Si (2 at 2.60, 1 at 2.65 and 2 at 2.95 Å). Si11 has 4 Re (1 at 2.41, 2 at 2.48 and 1 at 2.78 Å) and 4 Si (2 at 2.56 and 2 at 2.92 Å). Si14 has 4 Re (1 at 2.39, 2 at 2.48 and 1 at 2.94 Å) and 4 Si (2 at 2.60 and 2 at 2.95 Å).", "Formation energy: −0.421 eV per atom, from hcp Re (space group P6_3/mmc) and Si (space group Fd-3m).", "Magnetism: no moments. No lower state came from starting with parallel spins.", "Band gap (r²SCAN): none, as the valence and conduction bands overlap, by at least 0.03 eV. The density of states at the Fermi level, averaged over about 0.1 eV, is under 0.02 per eV per atom.", "Band gap in r²SCAN, with spin–orbit coupling: none, as the valence and conduction bands overlap by at least 0.06 eV. Without it there is none, as they overlap by at least 0.03 eV. The two overlaps come from different k-points, so a change in them needn't all be the coupling's. The coupling hardly changes the density of states at the Fermi level.", "In r²SCAN the coupling raises the formation energy by 0.035 eV per atom, to −0.386."]}, "run_times": {"this_calculation": ["The learned potential PET-MAD, first guess at the structure, which DFT may not use (22 atoms): 14 s on 4 vCPUs (AMD EPYC).", "r²SCAN single point, 5 runs (22 atoms): from 15 s (40 k-points, spin-polarised) to 38 s (400 k-points) on 16 vCPUs (Intel Xeon), summing to 2.1 min.", "r²SCAN relaxation (22 atoms, 144 k-points, 6 steps): 36 s on 16 vCPUs (Intel Xeon).", "r²SCAN single point with band energies, 3 runs (22 atoms, 225 k-points): from 14 s (bands at 8 k-points) to 60 s (bands at 301 k-points) on 16 vCPUs, summing to 1.8 min.", "r²SCAN single point with density of states (22 atoms, 80 k-points, 640-point k-mesh for the density of states): 54 s on 16 vCPUs (Intel Xeon).", "r²SCAN+SOC single point with density of states (22 atoms, 80 k-points, 640-point k-mesh for the density of states): 2.5 min on 16 vCPUs (AMD EPYC).", "r²SCAN+SOC single point with band energies (22 atoms, 80 k-points, bands at 11 k-points): 31 s on 16 vCPUs (AMD EPYC).", "Together these used 2.2 vCPU-hours."]}}